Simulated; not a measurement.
{"formula": "Sn3S4", "space_group": "C2/m", "property": "quasiparticle band gap", "method": {"name": "G₀W₀ from r²SCAN, without phonons or spin–orbit coupling, but for the values that name the coupling", "program": "dft", "known_error": "In our tests on 16 semiconductors with heavy atoms, none an oxide, G₀W₀ from r²SCAN missed the measured band gap by 0.2 eV on average without spin–orbit coupling, and by 0.13 with it."}, "notes": ["For the gap with spin–orbit coupling, each band edge is moved as the coupling moves it in r²SCAN.", "The DFT code gives the quasiparticle levels, and our own scripts extrapolate them in plane waves and k-points and interpolate them onto a denser mesh of k-points.", "Coordinates of k are in the reciprocal axes of the conventional cell."], "structure": {"cell": {"a": 15.052, "b": 3.766, "c": 6.293, "beta": 108.37}, "sites": [["Sn", "2a", 0, 0, 0], ["Sn", "4i", 0.2588, 0, 0.2745], ["S", "4i", 0.1462, 0, 0.8425], ["S", "4i", 0.4189, 0, 0.7339]], "relaxed_in": "r²SCAN+rVV10", "starting_structure": "a calculated one from the Alexandria database"}, "values": {"band_gap_eV": 0.81, "gap_type": "direct", "valence_top_at": "zone-boundary point k = (1, 0, −0.5)", "conduction_bottom_at": "zone-boundary point k = (1, 0, −0.5)", "least_direct_gap_eV": 0.81, "numerical_error_eV": 0.06, "quasiparticle_weight_at_valence_top": 0.75, "quasiparticle_weight_at_conduction_bottom": 0.76, "gap_between_the_same_states_in_r²SCAN_eV": 0.47, "gap_between_the_same_states_with_bare_exchange_eV": 4.2, "band_gap_with_spin_orbit_eV": 0.8, "least_direct_gap_with_spin_orbit_eV": 0.8}, "ground_state": {"method": "r²SCAN+rVV10", "program": "dft", "energy_above_hull_meV_per_atom": 90, "band_gap_eV": 0.46, "band_gap_with_spin_orbit_eV": 0.46, "magnetic_order": "none"}, "notes_on_the_results": {"notes": ["G₀W₀ starts from r²SCAN without rVV10, whose gap on this structure is 0.47 eV.", "On 240 k-points, with the screening and the empty bands cut off at 100 eV, G₀W₀'s gap is an unconverged 0.79 eV. Extrapolating the mesh, from 80 and 240 points, changes that by −0.03 eV. Extrapolating the basis, by runs with harder PAW files and cutoffs of up to 260 eV on a coarser mesh, and by a remainder that is fitted to higher cutoffs in small cells, changes it by +0.04 eV. The numerical error is about ±0.06 eV, mostly from the basis.", "Spin–orbit coupling changes r²SCAN's gap by under 0.02 eV."]}, "run_times": {"this_property": ["G₀W₀@r²SCAN quasiparticle energies with their ground state, 3 runs (7 atoms): from 10 s (48 k-points, 417 bands, 100 eV screening cutoff) to 95 s (2×2×2 k-mesh, 1,656 bands, 260 eV screening cutoff) on 16 vCPUs, summing to 2.0 min.", "G₀W₀@r²SCAN quasiparticle energies with their ground state, 3 runs (7 atoms, 2×2×2 k-mesh): from 17 s (417 bands, 100 eV screening cutoff) to 56 s (860 bands, 165 eV screening cutoff) on 4 vCPUs (AMD EPYC), summing to 1.7 min.", "G₀W₀@r²SCAN quasiparticle energies with their ground state (7 atoms, 240 k-points, 417 bands, 100 eV screening cutoff): 2.2 min on 60 vCPUs (Intel Xeon).", "r²SCAN+rVV10 single point with band energies, 2 runs (7 atoms, 135 k-points): 5 s (bands at 38 k-points) and 6 s (bands at 61 k-points) on 4 vCPUs (AMD EPYC 9R45).", "r²SCAN single point, 2 runs (7 atoms): 5 s (60 k-points) and 8 s (225 k-points) on 4 vCPUs (AMD EPYC).", "r²SCAN single point with band energies (7 atoms, 135 k-points, bands at 226 k-points): 9 s on 16 vCPUs (AMD EPYC).", "r²SCAN single point with band energies (7 atoms, 135 k-points, bands at 22 k-points): 7 s on 4 vCPUs (AMD EPYC).", "r²SCAN+SOC single point with band energies (7 atoms, 96 k-points, with a search for the band edges over many further k-points): 22 s on 4 vCPUs (Intel Xeon Platinum 8488C).", "Together these used 3.0 vCPU-hours."]}}